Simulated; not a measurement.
{"formula": "La3Ni13B2", "space_group": "P6/mmm", "property": "Bader charges", "method": {"name": "r²SCAN, with Bader's analysis of the density", "program": "our DFT code", "known_error": "In our tests on over 100 crystals, our DFT code's and VASP's mean charges of an element differed by 0.01 e in the median, and by about 0.3 e at most, in perchlorates, where our DFT code's match a calculation with all the electrons."}, "notes": ["Sites are numbered by element in the order of the structure's list, and are given only where an element's atoms differ by 0.05 e or more.", "A Bader charge is not an oxidation state: in a salt it's usually smaller, and in an alloy it also counts how the atoms share the space.", "Our own script averages the atoms' charges, and gives any maximum of the density on a bond between two like atoms of a non-metal or metalloid to those atoms.", "Electrons between the atoms, as in an electride, count as an atom's unless the density has a maximum there."], "caution": "The crystal's structure or ground state is in some doubt; see the notes after the results.", "structure": {"cell": {"a": 5.039, "c": 10.859}, "sites": [["La", "1a", 0, 0, 0], ["La", "2e", 0, 0, 0.3277], ["Ni", "3g", 0.5, 0, 0.5], ["Ni", "4h", "1/3", "2/3", 0.3192], ["Ni", "6i", 0.5, 0, 0.1319], ["B", "2c", "1/3", "2/3", 0]], "relaxed_in": "r²SCAN", "starting_structure": "a calculated one from the Materials Project"}, "values": {"mean_charges_e": {"La": 1.42, "Ni": -0.27, "B": -0.36}, "charges_of_unlike_sites_e": {"Ni1": -0.3, "Ni2": -0.3, "Ni3": -0.24}, "mean_basin_volumes_Å3": {"La": 19.0, "Ni": 12.8, "B": 7.8}}, "ground_state": {"method": "r²SCAN", "program": "our DFT code", "energy_above_hull_meV_per_atom": 5, "magnetic_order": "antiferromagnetic", "kind_of_order_is_decided_in_this_method": false}, "notes_on_the_results": {"notes": ["The remaining notes are on the crystal's structure and ground state.", "The magnetic order is undecided, since the lowest states are too close to rank with confidence. DFT often gives a metal weak moments that the real one lacks, so this one's may not be real."]}, "run_times": {"this_property": ["Our DFT code, r²SCAN single point with Bader charges (36 atoms, 300 k-points, spin-polarised): 79 s on 16 vCPUs (AMD EPYC)."]}}